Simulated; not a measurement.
{"formula": "Ca6PtO8", "space_group": "Fm-3m", "property": "large polarons", "method": {"name": "r²SCAN, by Fröhlich's model and Feynman's solution of it, from the band masses, the Born charges and the vibrations at Γ", "program": "dft", "known_error": "In our tests on six simple semiconductors and halides, the electrons' coupling lay within 20% of the value that follows from measurements in five (listed by Devreese, arXiv:cond-mat/0004497) and was half of it in CuCl (whose measured phonon we took from memory), and holes, edges of d or f bands and compounds of Pb, Bi or Po weren't tested."}, "notes": ["Spin–orbit coupling is left out. Where an edge is made of the levels of Pt, other than s levels, it can change that carrier's mass severalfold, and the other values change with the mass.", "Masses are in electron masses, at the polar phonons' energy from each band edge, and α is the Fröhlich coupling. The model leaves out short-range forces, which can trap a carrier whatever its α.", "The remaining notes are on the crystal's structure and ground state.", "In our tests on compounds of Rh, Ir, Pd, Pt or Au with oxygen or a halogen, the gap in r²SCAN was typically 30 to 50% narrower than HSE06's, which may itself be too wide.", "With spin–orbit coupling a gap in r²SCAN is usually too narrow, so it needn't be nearer the real one than the gap without."], "structure": {"cell": {"a": 9.444}, "sites": [["Ca", "24d", 0, 0.25, 0.25], ["Pt", "4a", 0, 0, 0], ["O", "8c", 0.25, 0.25, 0.25], ["O", "24e", 0.2206, 0, 0]], "relaxed_in": "r²SCAN", "starting_structure": "a guess, made by putting other elements into another crystal's structure, and relaxing or resizing it with learned potentials"}, "values": {"electron_frohlich_coupling": 2.43, "electron_polaron_binding_meV": 154, "electron_polaron_mass_m_e": 1.3, "hole_frohlich_coupling": 4.77, "hole_polaron_binding_meV": 313, "hole_polaron_mass_m_e": null, "mean_longitudinal_polar_phonon_meV": 61}, "ground_state": {"method": "r²SCAN", "program": "dft", "energy_above_hull_meV_per_atom": 0, "magnetic_order": "none"}, "notes_on_the_results": {"notes": ["ε∞ is 3.69 and ε₀ is 11.0, and 1/ε∞ − 1/ε₀, as a mean over directions, is 0.180. The longitudinal polar modes that screen most lie between 38 and 72 meV.", "Electrons, at X: the conductivity mass is 0.79, and α uses ⟨√m⟩² = 0.80. Summed over the polar modes, α is 2.43, and with a mean phonon of 61 meV the length √(ħ/2mω) is 8.8 Å. The polaron is bound by 154 meV, and its mass is 1.3.", "Holes, at X: the conductivity mass is 2.3, and α uses ⟨√m⟩² = 3.1, over 2 bands. Summed over the polar modes, α is 4.77, and with a mean phonon of 61 meV the length √(ħ/2mω) is 4.5 Å. The polaron is bound by 313 meV, and its mass is 12. With the band's anisotropy, the coupling is taken to add to the polaron's mass as α = 5.62 would in a round band. The bands' mixing, which is left out, would make the polaron heavier. By direction and band, the masses run from about 1.4 to 53 or more, so one mass stands for them only roughly. The polaron's mass counts as no value, since at so strong a coupling it rises steeply with any error in α, and the carrier may trap itself."]}, "run_times": {"this_property": ["r²SCAN DFPT Γ-point phonons, permittivity and Born charges with their ground state (15 atoms, 4×4×4 k-mesh, further k-points of its own for the field's response): 23 s on 16 vCPUs (AMD EPYC).", "r²SCAN single point with band energies (15 atoms, 4×4×4 k-mesh, bands at 56 k-points): 18 s on 4 vCPUs (AMD EPYC).", "Together these used 7.3 vCPU-minutes."]}}